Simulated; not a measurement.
{"formula": "UOS", "space_group": "P4/nmm", "property": "electric field gradients and quadrupole couplings", "method": {"name": "r²SCAN", "program": "dft", "known_error": "In our tests on 74 crystals, none a known magnet or with a U, 83 quadrupole couplings lay typically 10% from the measured ones, but small ones can be far off, and in four salts with nearly degenerate d orbitals Fe's Mössbauer splittings were mostly 1.6 to 3 times too large."}, "notes": ["Spin–orbit coupling is left out, which can move the gradients at and beside U. In our tests it moved some heavy elements' by next to nothing, and Bi's in Bi₂Se₃ by over half.", "The gradients are those of the magnetic state, whose order, uneven filling of the orbitals or slight distortion can give a site a gradient or an asymmetry that the structure's symmetry forbids.", "The remaining notes are on the crystal's structure and ground state.", "A partly filled 5f shell has several states in r²SCAN, and a calculation can end in one that is up to 0.1 eV per atom above the lowest, with another gap and another ranking of the magnetic orders.", "The ground state's moments on uranium are the spins alone, without the orbital moments that spin–orbit coupling brings. The real moments on uranium, and their order, may be quite different, or they may vanish.", "r²SCAN puts the filled 5f levels of uranium too high and the empty ones too low, which can close a gap, and then makes its magnetic order unreliable.", "Without a U, r²SCAN can turn an insulating oxide or halide with moments into a metal.", "r²SCAN can give a metal moments that are too large, or that the real one lacks, and can choose the wrong order."], "caution": "Some of these results are doubtful; see the notes after them.", "structure": {"origin_choice": 2, "cell": {"a": 3.842, "c": 6.761}, "sites": [["U", "2c", 0.25, 0.25, 0.1996], ["O", "2a", 0.75, 0.25, 0], ["S", "2c", 0.25, 0.25, 0.6381]], "relaxed_in": "r²SCAN", "starting_structure": "a measured one from the Crystallography Open Database"}, "values": {"sites": null}, "ground_state": {"method": "r²SCAN", "program": "dft", "energy_above_hull_meV_per_atom": 0, "magnetic_order": "ferromagnetic", "kind_of_order_is_decided_in_this_method": false}, "notes_on_the_results": {"notes": ["The gradients are for atoms at rest. Vzz is the tensor's principal value of largest size, in 10²¹ V/m², and η its asymmetry. C_Q is the size of eQVzz/h, for ¹⁷O, which has spin 5/2 and Q = −25.6 mb (Stone, IAEA, INDC(NDS)-0833, 2021). None is given as a value, since a gradient at O didn't settle.", "The gradient at O didn't settle, since its Vzz of about +0.22 changes by 0.23 on a coarser mesh of k-points.", "Vzz at other sites: U +6.16, S −2.57. Vzz at U is unsure, since the f shell may be partly filled, and this calculation can't be relied on for which of its orbitals are filled.", "At another element's site that isn't called unsure, a coarser mesh of k-points may change the gradient by up to a quarter, or by 0.04 × 10²¹ V/m² where it is small.", "The remaining notes are on the crystal's structure and ground state.", "The magnetic order is undecided, since the lowest states are too close to rank with confidence.", "The gap depends on the order: in r²SCAN and on the same k-points, another state, with opposed spins and no net moment, has a gap of 0.27 eV. Relaxing the crystal in its magnetic order failed or led to another order, so its structure is not its own minimum.", "Spin–orbit coupling takes the ground state's density of states at the Fermi level from 0.03 to 0.49 per eV per atom."]}, "run_times": {"this_property": ["r²SCAN single point with electric field gradients, with its SCF unconverged, 4 runs (24 atoms, spin-polarised): from 15 min (280 k-points) to 46 min (504 k-points) on 16 vCPUs (AMD EPYC), summing to 1.9 h.", "r²SCAN single point with electric field gradients, 2 runs (24 atoms, spin-polarised): 61 min (280 k-points) and 2.2 h (504 k-points) on 32 vCPUs (Intel Xeon).", "Together these used 132 vCPU-hours."]}}